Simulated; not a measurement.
{"formula": "Tl2Pt5S6", "space_group": "P2_1/c", "property": "band gap under pressure", "method": {"name": "r²SCAN, from cells of slightly less and more volume with the shape and atoms relaxed, at 0 K", "program": "dft", "known_error": "In our tests of r²SCAN on nine mostly stiff crystals without moments, the gap's dE/d ln V was on average 1.0 eV from the measured one and its dE/dP 7 meV per GPa, though a soft crystal's error per GPa can be many times that."}, "notes": ["The slopes leave out spin–orbit coupling, which can change them.", "The remaining notes are on the crystal's structure and ground state.", "With spin–orbit coupling a gap in r²SCAN is usually too narrow, so it needn't be nearer the real one than the gap without."], "caution": "Some of these results are doubtful; see the notes after them.", "values": {"gap_slope_with_pressure_meV_per_GPa": null, "gap_slope_with_log_volume_eV": null, "least_direct_gap_slope_with_log_volume_eV": -0.84, "hydrostatic_bulk_modulus_GPa": 71.0}, "structure": {"cell": {"a": 7.013, "b": 7.011, "c": 12.404, "beta": 116.4}, "sites": [["Tl", "4e", 0.3375, 0.2098, 0.4548], ["Pt", "2a", 0, 0, 0], ["Pt", "4e", 0.0007, 0.5731, 0.7674], ["Pt", "4e", 0.4997, 0.1868, 0.2551], ["S", "4e", 0.1545, 0.6572, 0.388], ["S", "4e", 0.2559, 0.0602, 0.6645], ["S", "4e", 0.2575, 0.5663, 0.6932]], "relaxed_in": "r²SCAN", "starting_structure": "a calculated one from the Materials Project"}, "ground_state": {"method": "r²SCAN", "program": "dft", "energy_above_hull_meV_per_atom": 0, "band_gap_eV": 1.17, "band_gap_with_spin_orbit_eV": 1.04, "magnetic_order": "none"}, "notes_on_the_results": {"notes": ["With 2% less and more volume (steps of 0.02 in ln V), and the shape and atoms relaxed, the pressure changes by +1.49 and −1.35 GPa, which is a bulk modulus of 71.0 GPa. Each 1% of volume changes a by 0.15%, b by 0.29% and c by 0.45%, and the angles too.", "The r²SCAN gap changes by −59 meV when squeezed and by +47 meV when stretched. Those make no single slope, as the top of the valence bands moves to another k-point when stretched. The squeezed side alone gives a dE/d ln V of 2.95 eV and the stretched side 2.35, and neither counts as a result.", "The least direct gap changes by +17 meV when squeezed and by −17 meV when stretched, so its dE/d ln V is −0.84 eV and its dE/dP is 11.9 meV per GPa.", "A slope of under 1 eV in the volume is within the method's error, so even its sign is unsure.", "The remaining notes are on the crystal's structure and ground state.", "The ground state's band edges weren't searched for again with spin–orbit coupling, so its gap with that may be too wide.", "Without spin–orbit coupling, a narrow gap in r²SCAN of a compound of Sb, Te, Hg or Tl can be too wide as well as too narrow."]}, "run_times": {"this_property": ["r²SCAN relaxation in a fixed cell, 7 runs (26 atoms, 90 k-points): from 26 s to 61 s (both of those: 3 steps) on 16 vCPUs, summing to 4.9 min.", "r²SCAN single point with band energies, 3 runs (26 atoms, 18 k-points, bands at 41 k-points): 14 to 15 s each on 16 vCPUs (AMD EPYC), summing to 44 s.", "Together these used 90 vCPU-minutes."]}}